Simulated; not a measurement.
{"formula": "EuAuSb", "space_group": "P6_3/mmc", "property": "relaxed structure and ground state", "method": {"name": "r²SCAN0", "program": "dft", "in_general": "The crystal is relaxed with density functional theory in a plane-wave PAW code, using r²SCAN0, a hybrid of r²SCAN with a quarter of exact exchange, with spin. DFT starts from a learned potential's guess (PET-MAD or PET-OMat) where that lies near the starting structure, and from the starting structure too where the guess goes far. A few collinear magnetic orders are tried wherever a moment survives, and the relaxation keeps the starting symmetry unless such an order lowers it. All this is at 0 K, for perfectly ordered crystals, without zero-point energy, spin–orbit coupling, a Hubbard U or long-range dispersion forces. Here r²SCAN relaxes each crystal first and searches its magnetic orders. r²SCAN0 then relaxes it again on a coarser k-mesh, and its energy is corrected to the usual mesh by the change that r²SCAN shows between the two. In HSE06, where we tested it, that leaves an error of about 2 meV per atom in an insulator, and up to 20 in a metal. Where both functionals give a crystal no moments and a gap of over 0.15 eV, and r²SCAN shows that the coarser mesh displaces its structure, that is corrected in the same way."}, "notes": ["Eu's 4f electrons are in the valence. Functionals often place such levels poorly, and we haven't tested r²SCAN0 on them.", "r²SCAN0 began from r²SCAN's result, and ran on a coarser k-mesh. Its energy is corrected to the usual mesh by the change that r²SCAN shows between the two, which in a metal leaves it uncertain by 5 to 20 meV per atom."], "caution": "Some of these results are doubtful; see the notes after them.", "structure": {"cell": {"a": 4.686, "c": 8.632}, "sites": [["Eu", "2a", 0, 0, 0], ["Au", "2c", "1/3", "2/3", 0.25], ["Sb", "2d", "1/3", "2/3", 0.75]], "relaxed_in": "r²SCAN0", "starting_structure": "a measured one from the Crystallography Open Database", "before_relaxation": {"space_group": "P6_3/mmc", "cell": {"a": 4.669, "c": 8.486}, "sites": [["Eu", "2a", 0, 0, 0], ["Au", "2c", "1/3", "2/3", 0.25], ["Sb", "2d", "1/3", "2/3", 0.75]]}}, "values": {"volume_Å3_per_atom": 27.36, "density_g_per_cm3": 9.52, "formation_energy_eV_per_atom": -1.084, "band_gap_eV": 0.0, "magnetic_order": "ferromagnetic", "net_spin_moment_μB_per_formula_unit": 6.98, "largest_atomic_spin_moment_μB": 6.98}, "measured": ["Measured at an unlisted temperature: a = 4.669 Å and c = 8.486 Å (Zeitschrift für Naturforschung B 36, 1193, 1981; COD 7209387). The relaxed volume is 2.5% larger."], "notes_on_the_results": {"notes": ["Relaxed EuAuSb: space group P6_3/mmc, 6 atoms in the primitive cell, 27.36 Å³ per atom, 9.52 g/cm³", "Neighbours: Eu has 6 Au at 3.46 Å and 6 Sb at 3.46 Å. Au has 3 Sb at 2.71 Å and 6 Eu at 3.46 Å. Sb has 3 Au at 2.71 Å and 6 Eu at 3.46 Å.", "Formation energy: −1.084 eV per atom, from distorted bcc Eu (space group Cmme, antiferromagnetic in the lowest state that our search found in r²SCAN0), fcc Au (space group Fm-3m) and rhombohedral Sb (space group R-3m).", "Magnetism: undecided, since r²SCAN0 can't rank its best parallel and opposed orders. The results here are for the one that is ferromagnetic, with a net moment of 6.98 μB per formula unit (μ₀M = 0.991 T). The moments within atomic spheres, whose radii are about 0.4 of each atom's shortest bond and so grow with it, are Eu 6.98, Sb −0.04 μB. r²SCAN searched the magnetic orders from six collinear starts, and its best with opposed spins was then relaxed in r²SCAN0 too. In r²SCAN0 that lies 1.9 meV per Eu above parallel spins, give or take 60 on these k-meshes, which is too little to rank them. In r²SCAN itself, the best order with opposed spins lies 7.1 meV per Eu above parallel spins.", "r²SCAN had relaxed the crystal to 26.92 Å³ per atom.", "Band gap (r²SCAN0): none, so it is a metal. The run keeps the crystal's symmetry, so it would miss a gap that needs orbitals or charges to order."]}, "run_times": {"this_calculation": ["r²SCAN single point, 11 runs (spin-polarised): from 8 s (6 atoms, 75 k-points) to 38 s (12 atoms, 192 k-points, light settings) on 4 vCPUs (AMD EPYC), summing to 3.5 min.", "r²SCAN single point, 6 runs (12 atoms, spin-polarised): from 11 s (160 k-points, light settings) to 53 s (270 k-points) on 16 vCPUs, summing to 2.2 min.", "r²SCAN relaxation (6 atoms, 320 k-points, spin-polarised, 5 steps): 7 s on 16 vCPUs (AMD EPYC).", "r²SCAN0 single point, 2 runs (6 atoms, 108 k-points, spin-polarised): 57 to 91 s each on 16 vCPUs.", "r²SCAN0 single point, 2 runs (12 atoms, 54 k-points, spin-polarised): 4.4 to 5.3 min each on 32 vCPUs (AMD EPYC).", "PBEsol+U single point, 4 runs (spin-polarised): from 3 s (6 atoms, 18 k-points) to 12 s (12 atoms, 12 k-points) on 4 vCPUs (AMD EPYC), summing to 26 s.", "PBEsol+U search for the lowest filling of the orbitals, 2 runs (spin-polarised, light settings): 5 s (6 atoms, 18 k-points) and 39 s (12 atoms, 12 k-points) on 4 vCPUs (AMD EPYC).", "r²SCAN0 relaxation (6 atoms, 108 k-points, spin-polarised, 5 steps): 5.2 min on 16 vCPUs (Intel Xeon).", "r²SCAN0 relaxation (12 atoms, 54 k-points, spin-polarised, 4 steps): 13 min on 32 vCPUs (AMD EPYC).", "Together these used 15 vCPU-hours."]}}